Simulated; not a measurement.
{"formula": "MnPdO4", "space_group": "P2_1/c", "property": "refractive index and optical absorption", "method": {"name": "r²SCAN+U by independent particles, moved to HSE06's gap, without excitons, local fields, phonons or spin–orbit coupling", "program": "dft", "known_error": "We have no test on magnets, and in our tests on 54 other crystals with direct gaps over 1.2 eV, it missed the refractive index measured below the gap by 3% on average."}, "notes": ["HSE06 can hold up moments and open a false gap in a compound that is really a metal, as many with one d electron or a mixed valence are.", "The onsets share the error of HSE06's gap. In our tests on 44 magnetic insulators of 3d metals, HSE06 missed the measured gap, mostly an edge of absorption, by 0.7 eV on average, and was usually too wide.", "The remaining notes are on the crystal's structure and ground state.", "In our tests on oxides, the gap in r²SCAN with a U missed measured ones by 0.5 eV on average, and was about as often too wide as too narrow.", "r²SCAN+U can choose the wrong magnetic order, or give one to a crystal that really has none."], "caution": "Some of these results are doubtful; see the notes after them.", "structure": {"cell": {"a": 5.435, "b": 4.368, "c": 5.418, "beta": 113.27}, "sites": [["Mn", "2a", 0, 0, 0], ["Pd", "2d", 0.5, 0, 0.5], ["O", "4e", 0.1565, 0.2294, 0.3219], ["O", "4e", 0.3194, 0.7216, 0.6586]], "relaxed_in": "r²SCAN+U (U = 1.7 eV on Mn)", "starting_structure": "a calculated one, made by putting other elements into a structure from the Materials Project or the Crystallography Open Database and relaxing it with the learned potential PET-OMat"}, "values": {"refractive_index_at_long_wavelengths": 3.25, "electronic_permittivity": 10.5, "refractive_index_at_589_nm": 3.62, "refractive_index_at_589_nm_by_polarisation": {"at 46° from a": 3.46, "at 58° from c": 3.62, "at 44° from c": 3.77}, "birefringence_at_long_wavelengths": 0.146, "birefringence_at_589_nm": 0.314, "abbe_number": null, "onset_of_direct_absorption_at_1_per_μm_eV": 1.68, "onset_above_band_gap_eV": 0.16, "onset_of_direct_absorption_at_10_per_μm_eV": 1.8, "direct_absorption_at_589_nm_per_μm": 22, "efficiency_of_an_ideal_solar_cell_0.5_μm_thick_by_direct_absorption_percent": 26.9}, "ground_state": {"method": "r²SCAN+U", "program": "dft", "energy_above_hull_meV_per_atom": 22, "magnetic_order": "antiferromagnetic"}, "notes_on_the_results": {"notes": ["Every transition is moved up by 1.01 eV, which makes the least direct gap 1.52 eV, as in HSE06. That is also its band gap.", "The transition across r²SCAN+U's least direct gap is forbidden or nearly so: its Kane energy 2|p|²/m is under 0.01 eV. The first transition at that point whose mean Kane energy is 1 eV or more lies 2.98 eV higher.", "The polarisations' onsets lie close together: their spread, from where one reaches 1 per μm to where all do, is 0.04 eV.", "Up to 9 eV, the mean ε₂, smoothed by 0.1 eV, has a peak of 13 at 5.0 eV.", "Light of 589 nm lies above the direct gap, so the index there is the real part of a complex one, which we haven't tested and which can change fast with the wavelength. The mean index doesn't rise from 656 nm to 486, where it is 3.99 and 3.35, so it has no Abbe number.", "Sunlight (AM1.5G) offers 28.4 mA/cm² above the band gap of 1.52 eV, of which a film 500 nm thick on a mirror, with no reflection at its front, absorbs 24.0. With only the radiative loss of a perfect absorber with that gap, a film's efficiency would be 26.9%. That is as uncertain as the absorption near the edge.", "The shift exceeds the gap that it corrects, so the strength of the absorption near the edge is uncertain. Where that absorption is strong, the index is uncertain too, even at long wavelengths. In a magnet one shift for all transitions is crude, and those within an ion's own shell, which colour many such crystals, are missing. Its magnetic order, with its orbitals, has less symmetry than the given structure, and so adds to any difference between polarisations. Domains, or warmth, would average that part out."]}, "run_times": {"this_property": ["HSE06 single point with band energies (24 atoms, 36 k-points, bands at 8 k-points, spin-polarised): 78 s on 16 vCPUs (AMD EPYC).", "r²SCAN+U single point with independent-particle optics (24 atoms, 192 k-points, 96-point k-mesh for the optics, 213 bands, k·p interpolation between the k-points, spin-polarised): 2.2 min on 16 vCPUs (AMD EPYC).", "r²SCAN+U single point with independent-particle optics (24 atoms, 192 k-points, 1 k-point for the optics, 70 empty bands, spin-polarised): 36 s on 16 vCPUs (AMD EPYC).", "Together these used 66 vCPU-minutes."]}}